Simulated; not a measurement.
{"formula": "Ti4AuC2S", "space_group": "P-6m2", "property": "optical response and colour of a metal", "method": {"name": "r²SCAN", "program": "dft", "known_error": "In our tests on 21 metals, its reflectance near 633 nm missed the measured one by 4 percentage points in the median, but by 19 to 28 in copper, TiN and AuAl₂, and in an earlier test by 38 in VN."}, "notes": ["The spectrum is that of independent particles, without local fields or spin–orbit coupling. The free electrons' damping isn't calculated, but taken as 0.1 eV. The transitions between bands are smeared by 0.1 eV, and their lifetimes, which would smooth peaks and dips, are left out.", "A reflectance is a flat surface's at normal incidence, and the colour is that of its mirror reflection in daylight. They and ε are means over polarisations. The film is free-standing and has that mean ε, and the sunlight is AM1.5G. The sphere is far smaller than the wavelength, and a value for a range is a mean over photon energy.", "These are the figures of the magnetic order that is given, and can change much with that order. The plasma energy and colour can be far off if the moments are false.", "The lowest plasmon is taken as the first energy at which ε₁ rises through zero with an ε₂ under 2, or under 5 if that zero is sharp. The strongest peak of energy loss can lie far higher. Over 8 eV ε₁ often grazes zero, so the plasmon can be many eV wide, and another zero could have counted. Its energy hasn't been tested against measurement."], "caution": "The crystal's structure or ground state is in some doubt; see the notes after the results.", "values": {"unscreened_plasma_energy_of_free_electrons_eV": 3.14, "least_unscreened_plasma_energy_over_polarisations_eV": 2.56, "polarisation_of_plasmon_and_onset": "across c", "lowest_plasmon_eV": 10.04, "interband_onset_eV": null, "reflectance_percent": {"450 nm": 45, "550 nm": 45, "633 nm": 52, "650 nm": 53}, "permittivity_at_633_nm": {"ε1": -2.9, "ε2": 15}, "interband_ε2": {"0.5 eV": 51, "0.75 eV": 55, "1 eV": 51, "1.25 eV": 35, "1.5 eV": 22, "2 eV": 14, "3 eV": 12, "5 eV": 11}, "plasmonic_quality_−ε1/ε2_at_633_nm": 0.19, "colour_CIELAB": {"L*": 74, "a*": 5, "b*": 2, "C*": 6}, "sunlight_absorbed_by_an_opaque_piece_percent": 44, "daylight_through_a_10_nm_film_percent": 34, "width_of_hyperbolic_range_eV": 0.0, "absorption_of_a_small_sphere_in_water_um2_per_um3": {"400 to 700 nm": 17, "700 to 1350 nm": 5.5}, "mean_interband_ε2_from_800_to_2500_nm": 43}, "structure": {"cell": {"a": 3.136, "c": 12.384}, "sites": [["Ti", "2g", 0, 0, 0.3626], ["Ti", "2h", "1/3", "2/3", 0.1787], ["Au", "1a", 0, 0, 0], ["C", "2i", "2/3", "1/3", 0.2687], ["S", "1d", "1/3", "2/3", 0.5]], "relaxed_in": "r²SCAN", "starting_structure": "a calculated one from the Open Quantum Materials Database"}, "ground_state": {"method": "r²SCAN", "program": "dft", "energy_above_hull_meV_per_atom": 24, "magnetic_order": "ferromagnetic", "kind_of_order_is_decided_in_this_method": false}, "notes_on_the_results": {"notes": ["The free electrons' plasma energy is 3.14 eV (3.4 across c and 2.6 along c). The plasmon is given for light polarised across c, where the crystal conducts best. That polarisation's ε₁ first rises through zero at 0.45 eV, but with an ε₂ of 62 that is too damped to count as a plasmon. The lowest zero that is sharp, or has little loss, is the plasmon at 10.04 eV.", "Up to 8 eV, the mean ε₂ of the transitions between bands has local peaks of 55 at 0.8 eV and 13 at 4.7 eV. For light polarised across c, the ε₂ of the transitions between bands is already over 1 at 0.3 eV, the lowest energy that is looked at, so no onset is given. A clear window, in which it stays under 1 just above the plasmon, is looked for only where the plasmon lies under 5 eV.", "At 633 nm, by axis, ε is −6.6 + 17i across c and 4.4 + 10i along c. Depending on the polarisation, it reflects 60% across c and 37% along c, a contrast of 23 points.", "The absorption of a small sphere of it in water has no strong, clear peak between 0.5 and 5 eV, but rises to 41 μm² per μm³ by 5 eV. The sphere's plasmon needs ε₁ near −3.5 and a small ε₂.", "From 1.77 eV to 2.38 eV, ε₁ is negative for one polarisation and positive for another, and that is the widest of several such stretches. But to count as hyperbolic it has to be larger in size than ε₂ in both, and no such range is 0.05 eV wide. Within that stretch it comes nearest at 1.96 eV, where ε is −6.6 + 17i across c and 4.5 + 10i along c.", "The remaining notes are on the crystal's structure and ground state.", "The magnetic order is undecided, since the lowest states are too close to rank with confidence. DFT often gives a metal weak moments that the real one lacks, so this one's may not be real."]}, "run_times": {"this_property": ["r²SCAN single point with independent-particle optics (8 atoms, 1,024 k-points, 96 bands, k·p interpolation between the k-points, spin-polarised): 3.0 min on 4 vCPUs (AMD EPYC)."]}}